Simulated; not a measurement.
{"formula": "Ni3(PO4)(P2O7)", "space_group": "P2_1/c", "property": "band gap", "method": {"name": "HSE06, without phonons or spin–orbit coupling", "program": "dft", "known_error": "In our tests on 44 magnetic insulators of 3d metals, HSE06 missed the measured gap, mostly an edge of absorption, by 0.7 eV on average, and was usually too wide."}, "notes": ["HSE06 can hold up moments and open a false gap in a compound that is really a metal, as many with one d electron or a mixed valence are.", "Coordinates of k are in the reciprocal axes of the conventional cell.", "The remaining notes are on the crystal's structure and ground state.", "r²SCAN+U can choose the wrong magnetic order, or give one to a crystal that really has none."], "structure": {"cell": {"a": 9.633, "b": 9.359, "c": 10.075, "beta": 120.47}, "sites": [["Ni", "4e", 0.0845, 0.1257, 0.2645], ["Ni", "4e", 0.0977, 0.6351, 0.6027], ["Ni", "4e", 0.2675, 0.1333, 0.6254], ["P", "4e", 0.1151, 0.6677, 0.9336], ["P", "4e", 0.2339, 0.0799, 0.9217], ["P", "4e", 0.4052, 0.0567, 0.2501], ["O", "4e", 0.0415, 0.2366, 0.5719], ["O", "4e", 0.0773, 0.0105, 0.9134], ["O", "4e", 0.1023, 0.7304, 0.7865], ["O", "4e", 0.1175, 0.506, 0.9391], ["O", "4e", 0.228, 0.2421, 0.9361], ["O", "4e", 0.2429, 0.7402, 0.0829], ["O", "4e", 0.2446, 0.0048, 0.2396], ["O", "4e", 0.2488, 0.0282, 0.7903], ["O", "4e", 0.3775, 0.0235, 0.0798], ["O", "4e", 0.4066, 0.2157, 0.2717], ["O", "4e", 0.4522, 0.0274, 0.6392]], "relaxed_in": "r²SCAN+U (U = 2.4 eV on Ni)", "starting_structure": "a calculated one from the Materials Project"}, "values": {"band_gap_eV": 1.02, "gap_type": "direct", "valence_top_at": "zone-boundary point k = (0.5, 0, 0)", "conduction_bottom_at": "zone-boundary point k = (0.5, 0, 0)", "least_direct_gap_eV": 1.02, "sizes_of_the_largest_moments_within_atomic_spheres_μB": {"Ni": 1.73, "O": 0.13}}, "ground_state": {"method": "r²SCAN+U", "program": "dft", "energy_above_hull_meV_per_atom": 69, "band_gap_eV": 0.33, "magnetic_order": "antiferromagnetic"}, "run_times": {"this_property": ["HSE06 single point with band energies (68 atoms, 8 k-points, bands at 4 k-points, spin-polarised): 3.9 min on 32 vCPUs (Intel Xeon)."]}}